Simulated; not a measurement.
{"formula": "Zr3Fe2Co", "space_group": "P4/mmm", "property": "magnetic moments under pressure", "method": {"name": "r²SCAN, from cells of slightly less and more volume with the shape and atoms relaxed, at 0 K", "program": "dft", "known_error": "In our tests of r²SCAN on three strongly magnetic metals, the net moment's fall with pressure was within 12% of the measured one in two of them, but three times too small in YFe₂, and in 29 crystals whose d ln m/d ln V was 1 or more, another meta-GGA found no magnetic order in half, and typically differed by a factor of two in the rest."}, "notes": ["The remaining notes are on the crystal's structure and ground state.", "r²SCAN puts the magnetic metals Cr, Fe and Co too low in energy beside many of their compounds, so one that has been made can seem unstable, most of all where that element is among its competing phases.", "r²SCAN can give a metal moments that are too large, or that the real one lacks, and can choose the wrong order."], "caution": "Some of these results are doubtful; see the notes after them.", "values": {"log_moment_slope_with_log_volume": 5.63, "hydrostatic_bulk_modulus_GPa": 75.3}, "structure": {"cell": {"a": 3.201, "c": 9.637}, "sites": [["Zr", "1a", 0, 0, 0], ["Zr", "2g", 0, 0, 0.3312], ["Fe", "2h", 0.5, 0.5, 0.1684], ["Co", "1d", 0.5, 0.5, 0.5]], "relaxed_in": "r²SCAN", "starting_structure": "a guess, made by putting other elements into a known structure and scaling its cell"}, "ground_state": {"method": "r²SCAN", "program": "dft", "energy_above_hull_meV_per_atom": 80, "magnetic_order": "ferrimagnetic"}, "notes_on_the_results": {"notes": ["With 0.5% less and more volume (steps of 0.005 in ln V), and the shape and atoms relaxed, in the same magnetic order, the pressure changes by +0.352 and −0.401 GPa, which is a bulk modulus of 75.3 GPa. Each 1% of volume changes a by 0.31% and c by 0.37%.", "The integral of the spin density's size, which is 1.27 μB per atom, changes by −3.06% when squeezed and by +2.57% when stretched, so d ln m/d ln V is 5.63. The net moment changes by −0.1054 and +0.0874 μB per formula unit.", "The usual steps of 2%, with a looser tolerance on the forces, were set aside, since their modulus differed from the one that their energies imply. The cause may be numerical, but these results may also hold only for small changes of volume. Even at the small step the two sides' moduli differ by about a tenth or more, so their mean is rough.", "Its elastic constants didn't settle whether the structure is mechanically stable, and these results are for it with its symmetry kept.", "The three cells that give the values were all relaxed in the DFT code. The run times, inputs and messages also cover those of the larger steps."]}, "run_times": {"this_property": ["r²SCAN relaxation in a fixed cell, 7 runs (6 atoms, 864 k-points, spin-polarised, 3 steps): 13 to 24 s each on 16 vCPUs, summing to 2.2 min.", "r²SCAN relaxation in a fixed cell, 5 runs (6 atoms, 864 k-points, spin-polarised): from 30 s (1 step) to 62 s (3 steps) on 4 vCPUs (Intel Xeon), summing to 4.0 min.", "Together these used 51 vCPU-minutes."]}}